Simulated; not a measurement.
{"material": "amorphous Hf₇₈Sc₁₄Ta₈ oxide", "family": "amorphous high-κ oxides", "design": {"base": "Hf", "second": "Sc", "second_percent": 14, "third": "Ta", "third_percent": 8, "fourth": null, "fourth_percent": 0, "nitrogen": 0}, "nominal_atomic_percent": {"Hf": 26.26, "O": 66.33, "Sc": 4.71, "Ta": 2.69}, "method": "One cell of this glass, which learned potentials quenched from the melt and DFT then relaxed. One cell's values scatter about the glass's. Springs kept the hot anions from pairing. So fast a quench leaves more disorder than a real glass has, and the composition may really crystallise or unmix. VASP then calculated the cells in r²SCAN+rVV10 at one k-point, without spin. A cell counts as relaxed if no force is over 0.15 eV/Å. A learned potential proposes how the ions follow a strain or a field, and directions in which it slides are pinned. That can leave one cell's modulus a fifth too high. The moduli are Voigt's averages, an upper bound. Neighbours are counted within 1.32 times the cation's usual distance to its three nearest anions, and their means are over the cations. The mean bond length averages each kind of bond's median. The formation energy is from the elements' crystals and molecules, whose runs had their own cutoff and k-meshes, with no correction. The electrons' responses are plain r²SCAN's. The spectrum is of independent electrons on a finer mesh, with the empty bands raised by HSE06's shift. Tauc's line is fitted where α is 30,000 to 200,000 per cm, and no gap is given where it ends well below the cells' lowest transitions. The index is at 633 nm, from ε∞ in a finite field, with that spectrum's dispersion.", "check_against_measurements": {"summary": "Against measurements on dense films and bulk glasses of oxides and oxynitrides, this method's mean error, and its root-mean-square error in a change, were: density 1% low and 5% (45 cases); Young's modulus 18% low and 21% (29 cases); index 1% high and 3% (34 cases); dielectric constant κ 3% low and 37% (76 cases); Tauc gap 13% low and 23% (31 cases, and 1 with no value). Over amorphous materials of all sorts, they were 1% high and 2% for 50 bond lengths, and 1% high and 13% for 53 coordination numbers. No formation energy or thermal conductivity was compared.", "properties": {"density": {"bar": "met", "least_change_taken_as_resolved": "12%"}, "Young's modulus": {"bar": "missed, with an error in a change of 21% (23% among films), against a bar of 11% and 64% for predicting no change", "least_change_taken_as_resolved": "26%"}, "refractive index": {"bar": "missed, with an error in a change of 4.1% among films, against a bar of 3.5% and 19% for predicting no change", "least_change_taken_as_resolved": "7%"}, "dielectric constant κ": {"bar": "missed, with an error in a change of 37% (45% among films), against a bar of 15% and 90% for predicting no change", "least_change_taken_as_resolved": "57%"}, "Tauc gap": {"bar": "missed, with an error in a change of 23%, against a bar of 9% and 39% for predicting no change", "least_change_taken_as_resolved": "26%"}, "mean bond length": {"bar": "missed, with an error in a change of 2.7% among films, against a bar of 2% and 22% for predicting no change", "least_change_taken_as_resolved": "4%"}, "mean coordination number": {"bar": "missed, with an error in a change of 13% (15% among films), against a bar of 10% and 69% for predicting no change", "least_change_taken_as_resolved": "17%"}}}, "atoms_in_the_cell": {"Hf": 26, "O": 67, "Sc": 5, "Ta": 3}, "density_g_per_cm3": 8.905, "youngs_modulus_gpa": 187.172, "mean_coordination": 6.5, "mean_bond_length_angstrom": 2.099, "formation_energy_ev_per_atom": -3.705, "static_dielectric_constant": 21.022, "refractive_index": 2.13, "tauc_gap_ev": 5.028, "bulk_modulus_gpa": 148.581, "shear_modulus_gpa": 72.545, "electronic_dielectric_constant": 4.4, "hse06_gap_between_levels_at_gamma_ev": 5.029, "failures": [], "structure_from_the_learned_potential": {"cubic_cell_side_angstrom": 10.729, "positions_angstrom": {"Hf": [[1.068, 5.915, 0.089], [4.578, 2.635, 8.156], [3.162, 3.558, 1.247], [6.231, 2.933, 0.334], [6.108, 8.416, 7.144], [9.687, 6.896, 2.643], [4.77, 8.823, 4.167], [9.465, 10.228, 7.557], [7.003, 9.836, 1.89], [6.702, 10.499, 9.555], [3.969, 0.348, 1.518], [0.967, 1.387, 3.369], [8.489, 5.119, 0.018], [1.642, 0.434, 9.901], [3.223, 2.932, 5.106], [6.685, 1.046, 5.196], [2.537, 6.084, 3.682], [9.075, 3.432, 2.888], [1.407, 7.883, 6.27], [3.516, 8.429, 9.463], [9.274, 1.334, 0.141], [7.626, 6.201, 5.171], [5.893, 3.9, 3.592], [9.528, 6.511, 8.033], [5.996, 6.457, 1.573], [9.252, 9.65, 4.349]], "O": [[0.469, 5.206, 8.851], [6.445, 5.072, 10.668], [5.789, 1.633, 9.503], [2.11, 5.332, 1.86], [7.59, 2.719, 4.217], [3.878, 1.399, 6.602], [5.234, 9.313, 8.748], [2.697, 9.551, 5.698], [9.985, 4.926, 1.495], [9.033, 8.902, 2.211], [8.014, 6.643, 1.349], [2.518, 2.201, 8.611], [7.759, 9.234, 0.008], [5.714, 7.339, 5.373], [7.48, 9.67, 7.826], [10.369, 2.822, 4.391], [0.124, 2.121, 9.766], [0.184, 10.257, 3.504], [2.427, 10.725, 2.773], [6.456, 2.081, 6.958], [8.736, 7.686, 4.351], [7.293, 3.721, 1.96], [7.767, 7.163, 7.025], [4.733, 6.954, 7.962], [0.257, 3.301, 7.028], [6.303, 4.668, 5.674], [5.031, 2.261, 4.519], [9.804, 6.614, 10.143], [2.998, 6.856, 5.567], [0.674, 0.323, 7.833], [3.285, 7.94, 3.043], [1.761, 3.991, 10.54], [5.585, 4.401, 8.114], [10.472, 9.144, 6.019], [0.141, 6.268, 6.444], [4.766, 4.8, 1.911], [8.641, 0.656, 9.09], [5.718, 9.914, 5.71], [7.413, 0.984, 0.876], [3.417, 3.961, 6.856], [8.337, 3.1, 10.473], [4.054, 4.743, 4.36], [1.541, 4.632, 4.788], [2.586, 1.567, 0.532], [7.666, 10.694, 3.605], [10.669, 10.429, 0.057], [9.776, 8.504, 8.594], [8.613, 0.275, 5.852], [3.023, 10.424, 8.568], [5.005, 7.306, 0.039], [8.311, 5.082, 8.741], [2.747, 6.545, 10.027], [10.17, 1.951, 1.983], [6.676, 5.766, 3.447], [5.406, 10.141, 0.52], [0.804, 7.316, 3.763], [2.646, 9.595, 0.271], [2.006, 8.124, 8.075], [5.135, 10.49, 3.117], [6.048, 8.192, 2.701], [4.336, 3.63, 10.176], [8.816, 4.858, 6.332], [1.709, 1.463, 5.315], [0.431, 7.63, 1.229], [9.374, 5.22, 3.97], [2.474, 2.739, 3.058], [4.875, 2.212, 1.677]], "Sc": [[7.32, 3.87, 7.301], [4.53, 5.63, 6.335], [1.541, 8.928, 2.463], [4.746, 5.646, 9.591], [9.646, 8.625, 10.729]], "Ta": [[10.577, 4.395, 5.548], [1.045, 3.38, 8.801], [2.363, 0.269, 6.813]]}}, "structure_relaxed_by_dft": {"cubic_cell_side_angstrom": 10.652, "positions_angstrom": {"Hf": [[0.94, 5.869, 0.042], [4.511, 2.44, 8.142], [3.043, 3.553, 1.248], [6.201, 2.892, 0.335], [6.106, 8.334, 7.121], [9.607, 6.855, 2.587], [4.684, 8.833, 4.221], [9.459, 10.18, 7.477], [7.038, 9.807, 1.884], [6.733, 10.429, 9.49], [4.038, 0.445, 1.645], [1.029, 1.307, 3.25], [8.265, 5.184, 0.042], [1.678, 0.53, 9.868], [3.059, 2.743, 5.21], [6.642, 0.992, 5.13], [2.765, 5.83, 3.547], [9.0, 3.385, 2.831], [1.379, 7.711, 5.829], [3.491, 8.465, 9.373], [9.31, 1.516, 10.628], [7.559, 6.133, 5.109], [5.759, 3.752, 3.593], [9.43, 6.458, 7.962], [5.779, 6.533, 1.69], [9.292, 9.605, 4.245]], "O": [[0.346, 5.135, 8.737], [6.218, 5.095, 0.099], [5.69, 1.562, 9.5], [1.847, 5.212, 1.84], [7.486, 2.708, 4.192], [3.641, 1.25, 6.658], [5.258, 9.253, 8.717], [2.905, 9.346, 5.283], [9.84, 4.891, 1.421], [8.963, 8.822, 2.171], [7.857, 6.598, 1.475], [2.642, 2.11, 8.899], [7.711, 9.114, 10.646], [5.623, 7.27, 5.361], [7.519, 9.54, 7.817], [10.308, 2.742, 4.297], [0.246, 2.261, 9.565], [0.234, 10.127, 3.21], [2.597, 10.522, 2.871], [6.386, 1.998, 6.953], [8.762, 7.64, 4.343], [7.229, 3.702, 1.927], [7.765, 7.163, 6.876], [4.679, 6.899, 7.956], [0.267, 3.179, 6.897], [6.279, 4.637, 5.742], [4.934, 2.169, 4.666], [9.642, 6.607, 10.081], [3.017, 6.649, 5.463], [0.732, 0.314, 7.841], [3.478, 7.679, 2.91], [1.921, 4.12, 10.288], [5.358, 4.291, 8.063], [0.03, 9.309, 5.859], [0.13, 6.229, 6.352], [4.374, 4.987, 2.152], [8.607, 0.73, 8.923], [5.755, 9.826, 5.721], [7.46, 1.008, 0.774], [2.969, 3.833, 7.099], [8.17, 3.185, 10.21], [4.034, 4.513, 4.573], [1.526, 4.573, 4.734], [2.442, 1.583, 0.821], [7.774, 0.082, 3.518], [10.555, 10.455, 10.641], [9.844, 8.429, 8.443], [8.568, 0.21, 5.795], [3.085, 10.408, 8.617], [4.809, 7.292, 0.068], [7.955, 5.292, 8.7], [2.495, 6.709, 9.802], [10.137, 2.0, 1.864], [6.483, 5.652, 3.465], [5.394, 10.135, 0.582], [0.945, 7.294, 3.741], [2.617, 9.552, 0.336], [2.166, 8.514, 7.55], [5.253, 10.536, 3.209], [6.089, 8.225, 2.749], [4.342, 3.577, 10.27], [8.76, 4.795, 6.359], [1.643, 1.175, 5.217], [0.417, 7.591, 1.207], [9.267, 5.164, 3.929], [2.509, 2.714, 3.161], [4.897, 2.359, 1.862]], "Sc": [[7.217, 3.834, 7.344], [4.497, 5.551, 6.363], [1.732, 8.779, 2.348], [4.58, 5.605, 9.578], [9.628, 8.641, 10.626]], "Ta": [[10.483, 4.313, 5.462], [1.307, 3.457, 8.506], [2.284, 10.488, 6.758]]}}, "run_times": ["melt and quench on the learned potential PET-MAD-S 1.6 (with VASP's single points, to correct its pressure), 6 runs (98 to 104 atoms): 6,521 to 13,889 s each on 4 vCPUs (AMD EPYC).", "r²SCAN+rVV10 relaxation in VASP, 6 runs (98 to 104 atoms): 309 to 1,359 s each on 16 vCPUs (AMD EPYC, Intel Xeon).", "r²SCAN response to a field in VASP, 4 runs (98 to 104 atoms): 1,130 to 2,199 s each on 16 vCPUs (AMD EPYC).", "r²SCAN+rVV10 force constants in VASP, 4 runs (98 to 104 atoms): 364 to 1,243 s each on 16 vCPUs (AMD EPYC).", "r²SCAN+rVV10 elastic constants in VASP, 5 runs (98 to 104 atoms): 1,019 to 3,002 s each on 16 vCPUs (AMD EPYC, Intel Xeon).", "HSE06 levels in VASP, 4 runs (98 to 104 atoms): 345 to 576 s each on 16 vCPUs (AMD EPYC, Intel Xeon).", "r²SCAN optical spectrum in VASP, 4 runs (98 to 104 atoms): 487 to 1,086 s each on 16 vCPUs (AMD EPYC, Intel Xeon).", "r²SCAN+rVV10 elastic constants in VASP, with no result: 839 s on 16 vCPUs (AMD EPYC)."]}